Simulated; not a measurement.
{"formula": "Sr5Ir2Ga5", "space_group": "C2/m", "property": "Bader charges", "method": {"name": "r²SCAN, with Bader's analysis of the density", "program": "our DFT code", "known_error": "In our tests on over 100 crystals, our DFT code's and VASP's mean charges of an element differed by 0.01 e in the median, and by about 0.3 e at most, in perchlorates, where our DFT code's match a calculation with all the electrons."}, "notes": ["Sites are numbered by element in the order of the structure's list, and are given only where an element's atoms differ by 0.05 e or more.", "A Bader charge is not an oxidation state: in a salt it's usually smaller, and in an alloy it also counts how the atoms share the space.", "Our own script averages the atoms' charges, and gives any maximum of the density on a bond between two like atoms of a non-metal or metalloid to those atoms.", "Electrons between the atoms, as in an electride, count as an atom's unless the density has a maximum there.", "The values leave out spin–orbit coupling."], "values": {"mean_charges_e": {"Sr": 1.32, "Ir": -1.66, "Ga": -0.66}, "charges_of_unlike_sites_e": {"Sr1": 1.37, "Sr2": 1.32, "Sr3": 1.3, "Ga1": -1.0, "Ga2": -0.27, "Ga3": -0.88}, "mean_basin_volumes_Å3": {"Sr": 21.2, "Ir": 32.2, "Ga": 32.2}}, "structure": {"cell": {"a": 16.265, "b": 4.254, "c": 11.965, "beta": 126.73}, "sites": [["Sr", "2a", 0, 0, 0], ["Sr", "4i", 0.3067, 0, 0.4242], ["Sr", "4i", 0.3778, 0, 0.1805], ["Ir", "4i", 0.3923, 0, 0.7414], ["Ga", "2c", 0, 0, 0.5], ["Ga", "4i", 0.0675, 0, 0.316], ["Ga", "4i", 0.2956, 0, 0.838]], "relaxed_in": "r²SCAN", "starting_structure": "a calculated one from the Alexandria database"}, "ground_state": {"method": "r²SCAN", "program": "our DFT code", "energy_above_hull_meV_per_atom": 109, "magnetic_order": "none"}, "run_times": {"this_property": ["Our DFT code, r²SCAN single point with Bader charges (12 atoms, 300 k-points): 31 s on 16 vCPUs (Intel Xeon)."]}}